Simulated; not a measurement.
{"formula": "TeSe3O", "space_group": "P1", "property": "electronic permittivity and Born charges", "method": {"name": "HSE06 perturbation theory, with the ions held, on the structure from r²SCAN+rVV10", "program": "dft", "known_error": "In our tests of HSE06 on 19 crystals without moments, the electronic permittivity was typically 2% from the measured one, and at worst 35% too low."}, "notes": ["Those differ slightly, which adds to the error of any difference between the runs, and can by itself fail a check.", "The indices and the reflectance, at normal incidence, hold well below the gap and above the vibrations, and the polarisability is by Clausius and Mossotti's relation. A single permittivity is a mean over directions, and the single index and the reflectance follow from the mean electronic permittivity. The principal indices are listed lowest first, and the birefringence is their spread.", "Tensors have x along a and y in the plane of a and b, and a Born tensor is that of the atom at its site's listed position, with a row for each direction of the field. An element's sites are numbered in the structure's order.", "The structure's stability wasn't tested in HSE06.", "The values leave out spin–orbit coupling.", "The remaining notes are on the crystal's structure and ground state.", "The gap in r²SCAN+rVV10 is typically 20 to 30% too narrow, by our tests.", "With spin–orbit coupling a gap in r²SCAN+rVV10 is usually too narrow, so it needn't be nearer the real one than the gap without."], "caution": "Some of these results are doubtful; see the notes after them.", "structure": {"cell": {"a": 4.292, "b": 6.213, "c": 9.954, "alpha": 101.27, "beta": 98.02, "gamma": 95.71}, "sites": [["Te", "1a", 0, 0, 0], ["Te", "1a", 0.3267, 0.5529, 0.8576], ["Se", "1a", 0.1193, 0.5622, 0.3597], ["Se", "1a", 0.2708, 0.9002, 0.7171], ["Se", "1a", 0.2645, 0.2219, 0.4055], ["Se", "1a", 0.4219, 0.3339, 0.0748], ["Se", "1a", 0.8498, 0.7148, 0.5411], ["Se", "1a", 0.8767, 0.9728, 0.251], ["O", "1a", 0.3326, 0.8015, 0.0154], ["O", "1a", 0.7718, 0.6078, 0.887]], "relaxed_in": "r²SCAN+rVV10", "starting_structure": "a calculated one from the Alexandria database"}, "values": {"electronic_permittivity": 7.94, "refractive_index": 2.82, "principal_refractive_indices": [2.481, 2.861, 3.079], "birefringence": 0.597, "reflectance_below_the_gap": 0.227, "electronic_polarisability_Å3_per_formula_unit": 21.3, "electronic_permittivity_tensor": [[6.4, -0.41, -0.67], [-0.41, 8.09, -0.19], [-0.67, -0.19, 9.32]], "born_charges_e": [{"site": "Te1", "mean": 4.13, "tensor": [[4.27, 0.56, -0.21], [0.01, 4.55, 2.41], [-1.72, 0.55, 3.56]]}, {"site": "Te2", "mean": 5.11, "tensor": [[4.99, -0.46, -0.12], [0.04, 6.28, -1.72], [0.26, -2.79, 4.06]]}, {"site": "Se1", "mean": 0.4, "tensor": [[-0.45, -0.68, -0.26], [-0.83, 1.59, -0.66], [-0.57, -0.38, 0.05]]}, {"site": "Se2", "mean": -2.09, "tensor": [[-1.18, 0.34, 0.33], [0.06, -2.39, -0.26], [0.46, 1.27, -2.7]]}, {"site": "Se3", "mean": -0.26, "tensor": [[0.1, 0.62, 0.05], [0.55, -0.49, 0.4], [-0.03, 0.21, -0.38]]}, {"site": "Se4", "mean": -1.94, "tensor": [[-1.41, -0.16, 0.07], [-0.49, -2.77, 0.83], [0.32, 0.57, -1.65]]}, {"site": "Se5", "mean": 0.54, "tensor": [[1.07, -0.05, 0.26], [0.26, -0.44, 0.4], [0.75, 0.58, 0.98]]}, {"site": "Se6", "mean": -0.4, "tensor": [[-0.07, 0.01, 0.19], [0.18, -0.65, 0.12], [0.2, 0.48, -0.49]]}, {"site": "O1", "mean": -2.62, "tensor": [[-2.71, 1.02, 0.27], [0.98, -2.99, -0.98], [0.45, -0.45, -2.16]]}, {"site": "O2", "mean": -2.85, "tensor": [[-4.6, -1.19, -0.6], [-0.76, -2.7, -0.55], [-0.13, -0.03, -1.26]]}]}, "ground_state": {"method": "r²SCAN+rVV10", "program": "dft", "energy_above_hull_meV_per_atom": 111, "magnetic_order": "none"}, "notes_on_the_results": {"notes": ["The field's first k-mesh was too coarse, so HSE06's response is from a finer one.", "Where the gap without exact exchange is narrow or closed, as it is here, HSE06's electronic permittivity can be far off."]}, "run_times": {"this_property": ["HSE06 single point (10 atoms, 20 k-points): 18 s on 16 vCPUs (AMD EPYC).", "HSE06 DFPT permittivity and Born charges with their ground state (10 atoms, 20 k-points): 10 min on 16 vCPUs (AMD EPYC).", "r²SCAN DFPT permittivity and Born charges with their ground state (10 atoms, 20 k-points): 52 s on 16 vCPUs (AMD EPYC).", "r²SCAN DFPT permittivity and Born charges with their ground state (10 atoms, 80 k-points, further k-points of its own for the field's response): 6 s on one H100 GPU.", "HSE06 DFPT permittivity and Born charges with their ground state (10 atoms, 84 k-points, further k-points of its own for the field's response): 4.0 min on 32 vCPUs (AMD EPYC).", "Together these used 5.1 vCPU-hours and 6 s of an H100."]}}